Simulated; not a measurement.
{"formula": "YRh2Ga2", "space_group": "I4/mmm", "property": "orbital make-up of the electronic states", "method": {"name": "r²SCAN, with Löwdin's projections of the states", "program": "our DFT code", "known_error": "In our tests on 61 crystals, our DFT code and VASP agreed within 0.05 eV on a centre and 1 point on a share nine times in ten, but another choice of orbitals often changes a share by 10 to 60% of itself, and typically moves a centre by 0.1 eV, or by 0.3 for an early metal's d and 0.7 for a metal's p."}, "notes": ["Our DFT code projects the states on free atoms' orbitals, made orthogonal by Löwdin's method, and our own script averages over energy, so counts and shares are approximate.", "A shell's centre is the mean energy of the middle 80% of its filled states, over all its element's atoms, and its marks are the means around their 10% and 90% points. Its count includes its share of the bonds, so a formally empty shell has one too.", "Energies are from the Fermi level, and states are counted down to −12 eV, or −17 for Y 4d, Ga 4s and Ga 4p. A shell may have gaps between its marks, so its centre is a mean and needn't be a level. Weight in a distant band can pull a mark far out, and the centre too.", "Densities of states are of both spins, and are converged to about 5%, except beside narrow peaks and in dips. Those at the Fermi level are averaged over about 0.1 eV, so beside a steep edge they take in its tail.", "The rest of the states lies in shells that aren't named, such as most elements' outer s, or in no orbital, as between the atoms. Most metals' empty p shells aren't projected on, so their neighbours' counts and shares take in part of that weight.", "The d shell of Y is wide enough to take in part of the neighbours' states, so its weight in the filled states and at the Fermi level can be too high."], "caution": "The crystal's structure or ground state is in some doubt; see the notes after the results.", "structure": {"cell": {"a": 4.218, "c": 9.909}, "sites": [["Y", "2a", 0, 0, 0], ["Rh", "4d", 0, 0.5, 0.25], ["Ga", "4e", 0, 0, 0.3736]], "relaxed_in": "r²SCAN", "starting_structure": "a calculated one from the Alexandria database"}, "values": {"filled_shells": {"Y 4d": {"electrons_per_atom": 1.8, "centre_eV": -2.59, "lower_mark_eV": -6.8, "upper_mark_eV": -0.3}, "Rh 4d": {"electrons_per_atom": 8.4, "centre_eV": -2.51, "lower_mark_eV": -4.4, "upper_mark_eV": -1.2}, "Ga 4s": {"electrons_per_atom": 1.1, "centre_eV": -7.06, "lower_mark_eV": -8.6, "upper_mark_eV": -2.9}, "Ga 4p": {"electrons_per_atom": 2.3, "centre_eV": -2.97, "lower_mark_eV": -5.9, "upper_mark_eV": -0.6}}, "states_at_the_fermi_level_per_eV_per_atom": 0.43, "mean_states_per_eV_per_atom_in_ranges_from_the_fermi_level": {"−1.5 to 0 eV": 0.67, "−0.3 to 0 eV": 0.51, "0 to 0.3 eV": 0.4, "0 to 1.5 eV": 0.52}, "shares_at_the_fermi_level_percent": {"Ga 4p": 34, "Y 4d": 28, "Rh 4d": 28, "Ga 4s": 3, "the rest": 7}, "states_at_the_fermi_level_per_eV_per_atom_of_its_element": {"Y 4d": 0.6, "Rh 4d": 0.3, "Ga 4s": 0.037, "Ga 4p": 0.36}}, "ground_state": {"method": "r²SCAN", "program": "our DFT code", "energy_above_hull_meV_per_atom": 4, "magnetic_order": "none"}, "notes_on_the_results": {"notes": ["Within 1.5 eV of the Fermi level the density of states, per eV and atom and averaged over about 0.1 eV, is highest (1.28) at −1.30 eV. Within 1.5 eV of the Fermi level it is lowest (0.25) at −0.65 eV.", "The remaining notes are on the crystal's structure and ground state.", "Learned potentials relaxed some other structures of this formula and put them higher, and DFT didn't calculate them, so one may still be lower."]}, "run_times": {"this_property": ["Our DFT code, r²SCAN single point with density of states (5 atoms, 9×9×9 k-mesh, 17×17×17 k-mesh for the density of states): 31 s on 4 vCPUs (AMD EPYC)."]}}